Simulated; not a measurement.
{"formula": "Ca2MnNpO6", "space_group": "R-3", "property": "relaxed structure and formation energy", "method": {"name": "r²SCAN+U (U = 1.7 eV on Mn)", "program": "dft", "known_error": "On oxides and halides with a U in our tests, it missed measured formation enthalpies by 0.03 eV per atom and volumes by 1% on average."}, "notes": ["A learned potential took the relaxation's first steps, and DFT finished it. No distortion of lower symmetry was looked for, except any that an order of spins or orbitals brings, so the crystal may be unstable against one.", "The values with spin–orbit coupling rest on a further run, with no atom moved and the spins started along c. All the others leave it out. With Pa to Cm we haven't tested the coupling's effect on the formation energy against measurement, and it can differ much between functionals and between programs.", "The hull is built from a list of measured and predicted phases of these elements, in the same method. Most of those were relaxed by a learned potential and then loosely by DFT, which in a few left the potential's cell as it was.", "The energies of the metals with a U, and of O₂, F₂ and Cl₂, each have a shift that is fitted to measured formation enthalpies.", "Through its 9 O, Ca shares faces with 1 Mn and 1 Np, edges with 6 Ca, 3 Mn and 3 Np, and corners with 6 Ca. Through its 6 O, Mn shares faces with 2 Ca, edges with 6 Ca, and corners with 6 Np. Through its 6 O, Np shares faces with 2 Ca, edges with 6 Ca, and corners with 6 Mn.", "The formation energy is relative to fcc Ca, Mn's fitted energy, α-Np and O₂'s fitted energy.", "Our list of phases has no other structure of this formula, so none was compared.", "A partly filled 5f shell has several states in r²SCAN, and a calculation can end in one that is up to 0.1 eV per atom above the lowest, with another gap and another ranking of the magnetic orders.", "The moments on neptunium are the spins alone, without the orbital moment, which opposes the spin and is usually as large or larger. The real moments on neptunium, and their order, may be quite different, or they may vanish.", "Neptunium has no stable isotope, so this crystal is radioactive.", "r²SCAN+U can choose the wrong magnetic order, or give one to a crystal that really has none."], "values": {"formation_energy_eV_per_atom": -3.089, "energy_above_hull_meV_per_atom": 53, "band_gap_eV": 1.23, "gap_is_direct": false, "least_direct_gap_eV": 1.34, "density_g_per_cm3": 5.86, "volume_Å3_per_atom": 13.26, "magnetic_order": "ferromagnetic", "kind_of_order_is_decided_in_this_method": true, "net_moment_μB_per_formula_unit": 6.0, "formation_energy_with_spin_orbit_eV_per_atom": -3.117, "band_gap_with_spin_orbit_eV": 1.18, "dimensions_of_bonding": 3, "is_polar": false, "nearest_neighbours_Å": {"Np–O": 2.08, "Mn–O": 2.13, "Ca–O": 2.32}, "neighbours": {"Ca": "9 O (3 at 2.32, 3 at 2.62 and 3 at 3.21 Å) and 1 Mn at 3.20 Å [3 more O at 3.43 Å]", "Mn": "6 O at 2.13 Å [MnO₆ octahedron]", "Np": "6 O at 2.08 Å [NpO₆ octahedron, angles 85 to 95°]", "O": "1 Np at 2.08 Å, 1 Mn at 2.13 Å and 3 Ca (1 at 2.32, 1 at 2.62 and 1 at 3.21 Å)"}, "shortest_distances_of_other_pairs_Å": {"Ca–Np": 3.42, "Ca–Ca": 3.74}, "lowest_mixture_of_other_formulas": [{"formula": "Ca3NpO6", "space_group": "R-3", "share_of_atoms": 0.5, "formation_energy_eV_per_atom": -3.419, "structure_is_by_analogy": true}, {"formula": "CaMn2O4", "space_group": "Pbcm", "share_of_atoms": 0.35, "formation_energy_eV_per_atom": -2.469}, {"formula": "NpO2", "space_group": "Fm-3m", "share_of_atoms": 0.15, "formation_energy_eV_per_atom": -3.787, "structure_is_from": "the Materials Project"}], "energy_above_that_mixture_meV_per_atom": 53}, "structure": {"cell": {"a": 5.735, "c": 13.959}, "sites": [["Ca", "6c", 0, 0, 0.2293], ["Mn", "3a", 0, 0, 0], ["Np", "3b", 0, 0, 0.5], ["O", "18f", 0.003, 0.4039, 0.7548]], "relaxed_in": "r²SCAN+U (U = 1.7 eV on Mn)", "before_relaxation": {"source": "a calculated one from the Alexandria database", "space_group": "R-3", "cell": {"a": 5.78, "c": 14.264}, "sites": [["Ca", "6c", 0, 0, 0.2258], ["Mn", "3a", 0, 0, 0], ["Np", "3b", 0, 0, 0.5], ["O", "18f", 0.0014, 0.4014, 0.7562]]}}, "notes_on_the_results": {"notes": ["Occupations of the d shells' natural orbitals, out of 1 for each spin, with U = 1.7 eV on Mn: Mn, majority 0.99 × 3, 0.94 × 2 and minority 0.11 × 2, 0.04 × 3.", "The band gap is indirect, from the zone-boundary point k = (0, 0.5, 1) to the zone-boundary point k = (0, 0, 1.5). Both edges of the gap belong to the majority spin. The least direct gap within one spin lies at the zone-boundary point k = (0, 0, 1.5). r²SCAN puts the filled 5f levels of neptunium too high and the empty ones too low, so the real gap may be much wider than r²SCAN's, as it was by 1.5 to 2 eV in our tests of three dioxides. Here k is in the reciprocal axes of the conventional cell."]}, "run_times": {"relaxation_and_ground_state": ["The learned potential PET-OMat, first guess at the structure, which DFT may not use (10 atoms): 9 s on 4 vCPUs (Intel Xeon).", "r²SCAN+U single point, 4 runs (spin-polarised): from 16 s (10 atoms, 4×4×4 k-mesh, light settings) to 33 s (10 atoms, 4×4×4 k-mesh) on 4 vCPUs (Intel Xeon), summing to 1.7 min.", "r²SCAN+U single point, 9 runs (spin-polarised): from 12 s (20 atoms, 32 k-points, light settings) to 6.9 min (40 atoms, 84 k-points) on 16 vCPUs (Intel Xeon), summing to 11 min.", "r²SCAN+U relaxation (10 atoms, 4×4×4 k-mesh, spin-polarised, 6 steps): 75 s on 4 vCPUs (Intel Xeon).", "r²SCAN+U relaxation, 2 runs (spin-polarised): 2.4 min (20 atoms, 36 k-points, 8 steps) and 5.0 min (40 atoms, 16 k-points, 6 steps) on 16 vCPUs (Intel Xeon).", "r²SCAN+U single point with band energies, 3 runs (10 atoms, 7×7×7 k-mesh, spin-polarised): from 19 s (bands at 32 k-points) to 22 s (bands at 92 k-points) on 16 vCPUs (Intel Xeon), summing to 60 s.", "r²SCAN+U single point with band energies (10 atoms, 4×4×4 k-mesh, bands at 16 k-points, spin-polarised): 24 s on 4 vCPUs (Intel Xeon).", "r²SCAN+U+SOC single point with band energies (10 atoms, 4×4×4 k-mesh, bands at 16 k-points): 30 s on 16 vCPUs (Intel Xeon).", "Together these used 5.5 vCPU-hours."]}}